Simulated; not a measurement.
{"material": "amorphous Nd₂O₃ on monolayer MoSe₂", "family": "amorphous insulators on monolayer channels", "design": {"channel": "MoSe2", "host": "Nd", "guest": null, "share": 0.4, "nitrogen": 0}, "what": "one periodic stack of amorphous Nd₂O₃ and monolayer MoSe₂, with two interfaces", "formula": "Mo12Nd44H8O70Se24", "method": "A stack is periodic, with one perfect trigonal prismatic sheet of 12 formula units between the two faces of a film of the insulator. The film was melted and quenched alone by the learned potential PET-MAD, with every mass set to 25 u, and four hydrogens on each face, which extra anions balance (two H₂O in an oxide). Restraints kept it within 21 Å, the anions apart, and each hydrogen on an anion near its face. That potential, with D3's dispersion, laid the sheet on the film and set the stack's height. Then r²SCAN+rVV10 relaxed its atoms for up to about eight steps at Γ, and r²SCAN at one other k-point lined up the sheet and the film's middle by the potentials at their atoms. The insulator's edges are medians over 6 cells of the glass alone, which PET-MAD quenched and r²SCAN relaxed. They are from PBE0 with 1/ε∞ of exact exchange, in one snapshot of PET-MAD's zero-point and 300 K vibrations. The sheet is cut from the 2H crystal, as r²SCAN+rVV10 relaxes that. Its edges are the free sheet's in HSE06, each moved as spin–orbit coupling moves r²SCAN's. The code is our DFT code, but for the crystal, the spin–orbit shifts and the glass's ε∞, which are VASP's.", "check_against_measurements": {"summary": "This method failed its check, against 20 barriers for holes by photoemission on MoS₂ and WS₂ of one or more layers. A change of insulator was 1.31 eV off (root mean square), where 0.5 was allowed and predicting no change gives 1.28. The values were 1.0 eV off, and the worst, one each of TiO₂ and ZnO, 2.5 eV. Three changes of channel on silica were 0.95 eV off, against 0.57. Six conduction edges by internal photoemission were from 0.4 eV too low to 1.4 eV too high. These figures are from before hydrogen was tethered to the anions in the melt. The channel's gap, which the barrier for electrons subtracts, is unchecked, as are the density, the permittivity and the bonds.", "properties": {}}, "known_limit": "Where our DFT code holds a lanthanide's 4f shell in the core, it uses pslibrary's PAW files with an added f projector. That projector was set by agreement with VASP, so a repeat in VASP isn't wholly independent.", "caveats": ["The barriers rest on the dipoles of the film's faces, which the potential and the assumed amount of hydrogen set, and the standard errors leave that out. The potential feels no long-range field, and nothing keeps a film unpolarised. So a stack's barriers are for the film's middle, between faces whose own can differ by 2 eV. An insulator that is grown on a sheet may meet it quite differently, and its screening of the sheet's gap isn't included.", "A stack has a gap if r²SCAN gives it over 0.3 eV at its one k-point. The others are averaged in, and the mean is unsound if they are the majority.", "The learned potential treated Nd as La. DFT has Nd with its 4f shell in the core, so the edges leave out any 4f levels.", "By our own rule, a cell is partly crystallised if its cations' strongest Bragg peak is over half a perfect crystal's. Glassy ones have 0.15 to 0.4 of it, and some lie between.", "The hybrid's gaps of these glasses can miss those of real films by about 2 eV either way. Silica's is 9.9 eV against a measured 8.9 (Afanas'ev and Stesmans, 2000).", "The quick quench leaves defects in some films, such as molecules of water, or silicon with under four anions."], "caution": "Some of these results are doubtful; see the notes after them.", "this_stack": {"electron_barrier_ev": 3.225, "hole_barrier_ev": -0.072, "r2scan_gap_at_one_k_point_ev": 0.494}, "mean_of_all_stacks": {"electron_barrier_ev": 3.216, "hole_barrier_ev": -0.063, "percent_with_a_gap": 87.5}, "partly_crystallised": false, "strongest_bragg_peak_of_the_cations": 0.348, "closest_pair_across_without_hydrogen": {"atoms": "Se–O", "angstrom": 2.94}, "hydrogens_on_no_anion": 0, "oxygens_with_two_or_more_hydrogens": 0, "quench_ps": 14.7, "structure_from_learned_potential": {"lattice_angstrom": [[11.46, 0.0, 0.0], [-5.73, 9.924, 0.0], [0.0, 0.0, 25.73]], "sites_fractional": [["Mo", 0.1735, 0.6787, 0.0512], ["Se", 0.8395, 0.3439, 0.9865], ["Se", 0.8372, 0.3447, 0.1149], ["Mo", 0.3419, 0.0133, 0.0513], ["Se", 0.0075, 0.678, 0.9859], ["Se", 0.0057, 0.6775, 0.1146], ["Mo", 0.1721, 0.1789, 0.0514], ["Se", 0.8405, 0.8459, 0.9864], ["Se", 0.839, 0.8465, 0.1131], ["Mo", 0.3392, 0.5097, 0.0512], ["Se", 0.0062, 0.1803, 0.987], ["Se", 0.0053, 0.178, 0.1163], ["Mo", 0.5074, 0.8449, 0.0513], ["Se", 0.1725, 0.5109, 0.9875], ["Se", 0.1729, 0.5116, 0.1155], ["Mo", 0.5062, 0.3436, 0.0504], ["Se", 0.1751, 0.0134, 0.9877], ["Se", 0.1729, 0.012, 0.1153], ["Mo", 0.6732, 0.6763, 0.0498], ["Se", 0.3388, 0.344, 0.9866], ["Se", 0.3396, 0.3436, 0.1156], ["Mo", 0.8396, 0.014, 0.0508], ["Se", 0.5049, 0.6762, 0.9868], ["Se", 0.5087, 0.6767, 0.1139], ["Mo", 0.6716, 0.1774, 0.0509], ["Se", 0.3411, 0.8452, 0.9879], ["Se", 0.3403, 0.8459, 0.115], ["Mo", 0.8389, 0.5111, 0.0502], ["Se", 0.5064, 0.1774, 0.9858], ["Se", 0.5067, 0.179, 0.1156], ["Mo", 0.0076, 0.8451, 0.0506], ["Se", 0.6726, 0.51, 0.9853], ["Se", 0.6723, 0.5105, 0.1145], ["Mo", 0.0049, 0.3441, 0.0517], ["Se", 0.6722, 0.0109, 0.9867], ["Se", 0.6727, 0.0115, 0.116], ["O", 0.5618, 0.7995, 0.8713], ["O", 0.9395, 0.9563, 0.3978], ["O", 0.8747, 0.5075, 0.3272], ["O", 0.2589, 0.5836, 0.4305], ["O", 0.7423, 0.4749, 0.4512], ["Nd", 0.8162, 0.813, 0.7412], ["Nd", 0.8309, 0.304, 0.4634], ["O", 0.7162, 0.1985, 0.6196], ["O", 0.8758, 0.422, 0.8382], ["O", 0.76, 0.7774, 0.3081], ["O", 0.8363, 0.7153, 0.2201], ["O", 0.9363, 0.3252, 0.3838], ["O", 0.2034, 0.6815, 0.6719], ["Nd", 0.1454, 0.0923, 0.6893], ["O", 0.8621, 0.8096, 0.8319], ["Nd", 0.4938, 0.0225, 0.4191], ["O", 0.2459, 0.027, 0.6224], ["Nd", 0.5047, 0.4354, 0.7375], ["Nd", 0.605, 0.0445, 0.5494], ["Nd", 0.8938, 0.633, 0.5097], ["O", 0.4863, 0.9344, 0.6276], ["O", 0.0085, 0.7907, 0.3202], ["O", 0.0022, 0.0197, 0.5695], ["O", 0.2924, 0.836, 0.3761], ["O", 0.6784, 0.1164, 0.8543], ["Nd", 0.215, 0.807, 0.7515], ["O", 0.7775, 0.9941, 0.7772], ["O", 0.3916, 0.549, 0.6991], ["Nd", 0.2333, 0.7509, 0.4832], ["O", 0.422, 0.1673, 0.3864], ["O", 0.2102, 0.4117, 0.3358], ["Nd", 0.1516, 0.9449, 0.3896], ["O", 0.0135, 0.7198, 0.4267], ["Nd", 0.9445, 0.1855, 0.6095], ["O", 0.2573, 0.0688, 0.8325], ["O", 0.9034, 0.0208, 0.6746], ["Nd", 0.4241, 0.5664, 0.3777], ["O", 0.308, 0.5577, 0.561], ["Nd", 0.8956, 0.0097, 0.486], ["O", 0.5905, 0.0329, 0.3362], ["O", 0.4593, 0.8934, 0.7512], ["Nd", 0.1094, 0.5504, 0.8508], ["O", 0.9698, 0.3975, 0.2375], ["O", 0.396, 0.707, 0.221], ["O", 0.2819, 0.974, 0.4666], ["O", 0.0327, 0.8531, 0.7047], ["O", 0.5377, 0.3535, 0.6565], ["O", 0.7373, 0.9593, 0.5674], ["Nd", 0.0606, 0.1998, 0.3703], ["O", 0.33, 0.0545, 0.7283], ["Nd", 0.5066, 0.3348, 0.4542], ["Nd", 0.3765, 0.8505, 0.2938], ["O", 0.4641, 0.854, 0.4971], ["Nd", 0.7145, 0.9209, 0.3619], ["O", 0.641, 0.8014, 0.6829], ["Nd", 0.4142, 0.7063, 0.6358], ["O", 0.6335, 0.7293, 0.4155], ["Nd", 0.0828, 0.8934, 0.8672], ["O", 0.0292, 0.0729, 0.8725], ["O", 0.6178, 0.6389, 0.7809], ["O", 0.2645, 0.8101, 0.863], ["Nd", 0.6728, 0.0099, 0.6959], ["Nd", 0.207, 0.0605, 0.5334], ["Nd", 0.7996, 0.9652, 0.8633], ["O", 0.1691, 0.1042, 0.3197], ["O", 0.0268, 0.5142, 0.4865], ["O", 0.7666, 0.5377, 0.7333], ["Nd", 0.7833, 0.4161, 0.6641], ["Nd", 0.2129, 0.2562, 0.8373], ["Nd", 0.4743, 0.119, 0.8038], ["O", 0.6366, 0.1931, 0.7324], ["O", 0.132, 0.1835, 0.4608], ["O", 0.0667, 0.3389, 0.8049], ["Nd", 0.9863, 0.6333, 0.2557], ["O", 0.7376, 0.0557, 0.4443], ["Nd", 0.1835, 0.4127, 0.4949], ["Nd", 0.0948, 0.7735, 0.6293], ["O", 0.2264, 0.6161, 0.7761], ["Nd", 0.595, 0.6784, 0.2466], ["Nd", 0.7804, 0.2578, 0.306], ["O", 0.1744, 0.6284, 0.2929], ["O", 0.9326, 0.3353, 0.6964], ["O", 0.7948, 0.7701, 0.5152], ["O", 0.1132, 0.8008, 0.5429], ["O", 0.6113, 0.2717, 0.2746], ["O", 0.892, 0.0903, 0.3056], ["Nd", 0.7942, 0.8145, 0.6063], ["Nd", 0.4637, 0.7116, 0.7876], ["Nd", 0.5534, 0.7007, 0.5013], ["O", 0.0335, 0.6998, 0.8148], ["O", 0.9465, 0.2377, 0.5225], ["Nd", 0.8418, 0.2527, 0.7843], ["Nd", 0.463, 0.1191, 0.6579], ["Nd", 0.0799, 0.5688, 0.3787], ["O", 0.3956, 0.2714, 0.5419], ["O", 0.4989, 0.7458, 0.3157], ["Nd", 0.4046, 0.4155, 0.6012], ["O", 0.5533, 0.459, 0.3669], ["Nd", 0.9789, 0.9424, 0.2747], ["Nd", 0.796, 0.6445, 0.3761], ["Nd", 0.2218, 0.4744, 0.2544], ["O", 0.5444, 0.3435, 0.8114], ["O", 0.1839, 0.8665, 0.2373], ["O", 0.2521, 0.2815, 0.7493], ["O", 0.4208, 0.484, 0.4675], ["O", 0.8726, 0.6118, 0.6067], ["O", 0.3208, 0.511, 0.8556], ["Nd", 0.442, 0.2813, 0.3085], ["Nd", 0.1629, 0.4274, 0.7177], ["O", 0.5717, 0.6418, 0.5886], ["O", 0.1724, 0.2878, 0.6383], ["Nd", 0.7804, 0.554, 0.8206], ["O", 0.4297, 0.4746, 0.2623], ["O", 0.5975, 0.1915, 0.4842], ["H", 0.8459, 0.7131, 0.183], ["H", 0.9348, 0.3558, 0.2042], ["H", 0.2123, 0.8941, 0.202], ["H", 0.3781, 0.724, 0.1862], ["H", 0.5143, 0.8359, 0.8904], ["H", 0.3884, 0.5503, 0.8824], ["H", 0.328, 0.8438, 0.8912], ["H", 0.6963, 0.1762, 0.8834]]}, "structure_after_r2scan": {"lattice_angstrom": [[11.46, 0.0, 0.0], [-5.73, 9.924, 0.0], [0.0, 0.0, 25.73]], "sites_fractional": [["Mo", 0.2041, 0.6923, 0.0472], ["Se", 0.8705, 0.358, 0.9816], ["Se", 0.8685, 0.3575, 0.1108], ["Mo", 0.3717, 0.0252, 0.0463], ["Se", 0.0368, 0.6891, 0.9818], ["Se", 0.0358, 0.6915, 0.111], ["Mo", 0.2026, 0.1916, 0.0455], ["Se", 0.8696, 0.8581, 0.9805], ["Se", 0.8699, 0.8603, 0.1081], ["Mo", 0.3699, 0.5242, 0.0467], ["Se", 0.0385, 0.1955, 0.9805], ["Se", 0.0374, 0.1914, 0.1109], ["Mo", 0.5389, 0.8571, 0.0469], ["Se", 0.2031, 0.5261, 0.9824], ["Se", 0.2036, 0.5248, 0.1119], ["Mo", 0.5366, 0.3572, 0.0457], ["Se", 0.2051, 0.0252, 0.9812], ["Se", 0.2028, 0.0242, 0.1102], ["Mo", 0.7026, 0.6896, 0.0454], ["Se", 0.37, 0.3585, 0.9812], ["Se", 0.3697, 0.3565, 0.1106], ["Mo", 0.8725, 0.0282, 0.0448], ["Se", 0.5352, 0.6895, 0.9814], ["Se", 0.5387, 0.6899, 0.1114], ["Mo", 0.7028, 0.1911, 0.0459], ["Se", 0.3729, 0.8577, 0.9831], ["Se", 0.3727, 0.8596, 0.1113], ["Mo", 0.869, 0.5243, 0.0463], ["Se", 0.5366, 0.1907, 0.9809], ["Se", 0.5374, 0.192, 0.111], ["Mo", 0.0371, 0.8576, 0.0454], ["Se", 0.7035, 0.5235, 0.9806], ["Se", 0.7023, 0.5242, 0.1108], ["Mo", 0.0369, 0.3586, 0.0471], ["Se", 0.7028, 0.0243, 0.9811], ["Se", 0.7061, 0.026, 0.1106], ["O", 0.5575, 0.8009, 0.8607], ["O", 0.9159, 0.9346, 0.3888], ["O", 0.8597, 0.5076, 0.3324], ["O", 0.248, 0.5853, 0.4334], ["O", 0.7414, 0.4692, 0.454], ["Nd", 0.8011, 0.8234, 0.7375], ["Nd", 0.8282, 0.2971, 0.4653], ["O", 0.7435, 0.193, 0.6148], ["O", 0.8672, 0.4234, 0.8401], ["O", 0.7375, 0.7568, 0.3115], ["O", 0.8799, 0.7563, 0.2226], ["O", 0.9311, 0.3309, 0.3862], ["O", 0.2118, 0.7066, 0.6702], ["Nd", 0.1334, 0.0829, 0.688], ["O", 0.8565, 0.8143, 0.826], ["Nd", 0.4868, 0.0271, 0.4226], ["O", 0.2283, 0.0205, 0.6229], ["Nd", 0.5004, 0.4266, 0.7354], ["Nd", 0.6, 0.0388, 0.5497], ["Nd", 0.8927, 0.6249, 0.5123], ["O", 0.4927, 0.9462, 0.6292], ["O", 0.0166, 0.7907, 0.3263], ["O", 0.9871, 0.0061, 0.5647], ["O", 0.2823, 0.8371, 0.3861], ["O", 0.6651, 0.1118, 0.8514], ["Nd", 0.2051, 0.8, 0.7497], ["O", 0.7929, 0.0176, 0.7727], ["O", 0.3788, 0.5374, 0.6956], ["Nd", 0.2319, 0.7598, 0.4839], ["O", 0.4139, 0.1706, 0.3942], ["O", 0.2193, 0.3911, 0.3444], ["Nd", 0.1486, 0.9561, 0.397], ["O", 0.0033, 0.7256, 0.4324], ["Nd", 0.9458, 0.1723, 0.6004], ["O", 0.2471, 0.0567, 0.8329], ["O", 0.876, 0.004, 0.6662], ["Nd", 0.4155, 0.5646, 0.3873], ["O", 0.3003, 0.558, 0.5652], ["Nd", 0.8784, 0.9865, 0.4812], ["O", 0.571, 0.0216, 0.3396], ["O", 0.4284, 0.8938, 0.7711], ["Nd", 0.0988, 0.5417, 0.8456], ["O", 0.9624, 0.397, 0.2454], ["O", 0.3752, 0.6865, 0.2242], ["O", 0.2852, 0.9786, 0.4717], ["O", 0.0015, 0.8486, 0.6991], ["O", 0.5239, 0.3418, 0.6546], ["O", 0.7219, 0.939, 0.5571], ["Nd", 0.0434, 0.1938, 0.3753], ["O", 0.3106, 0.0455, 0.7267], ["Nd", 0.5071, 0.3369, 0.4592], ["Nd", 0.3619, 0.8381, 0.3047], ["O", 0.4581, 0.8526, 0.4987], ["Nd", 0.6947, 0.9144, 0.3632], ["O", 0.5992, 0.8056, 0.698], ["Nd", 0.4093, 0.7102, 0.637], ["O", 0.6276, 0.7368, 0.4216], ["Nd", 0.0705, 0.883, 0.8651], ["O", 0.0184, 0.0637, 0.8802], ["O", 0.6161, 0.6314, 0.7758], ["O", 0.2124, 0.7719, 0.885], ["Nd", 0.6848, 0.0303, 0.6884], ["Nd", 0.1982, 0.0573, 0.5331], ["Nd", 0.7948, 0.9668, 0.8553], ["O", 0.1625, 0.1033, 0.3255], ["O", 0.0209, 0.5122, 0.4886], ["O", 0.7521, 0.5098, 0.7298], ["Nd", 0.7721, 0.402, 0.6603], ["Nd", 0.1933, 0.2437, 0.8354], ["Nd", 0.4626, 0.112, 0.7984], ["O", 0.6218, 0.1807, 0.7253], ["O", 0.1121, 0.125, 0.4548], ["O", 0.0491, 0.3232, 0.8044], ["Nd", 0.9878, 0.6396, 0.265], ["O", 0.7376, 0.0572, 0.4393], ["Nd", 0.1819, 0.4283, 0.4978], ["Nd", 0.0811, 0.7725, 0.6294], ["O", 0.2225, 0.6068, 0.7731], ["Nd", 0.5689, 0.6677, 0.2528], ["Nd", 0.7693, 0.266, 0.3124], ["O", 0.1628, 0.6187, 0.3057], ["O", 0.9239, 0.343, 0.701], ["O", 0.7865, 0.7551, 0.5136], ["O", 0.1059, 0.7986, 0.544], ["O", 0.5904, 0.2673, 0.2829], ["O", 0.8753, 0.09, 0.3115], ["Nd", 0.7934, 0.8087, 0.6008], ["Nd", 0.4604, 0.7112, 0.7744], ["Nd", 0.5466, 0.7031, 0.5066], ["O", 0.0271, 0.6987, 0.8105], ["O", 0.9586, 0.2322, 0.514], ["Nd", 0.8286, 0.2595, 0.7827], ["Nd", 0.4417, 0.1096, 0.6571], ["Nd", 0.0571, 0.574, 0.3876], ["O", 0.3792, 0.2701, 0.5418], ["O", 0.4823, 0.731, 0.3205], ["Nd", 0.3934, 0.4145, 0.6032], ["O", 0.5436, 0.4608, 0.375], ["Nd", 0.9549, 0.9342, 0.2916], ["Nd", 0.785, 0.6492, 0.3832], ["Nd", 0.2093, 0.4698, 0.2677], ["O", 0.544, 0.3416, 0.8086], ["O", 0.2146, 0.824, 0.233], ["O", 0.2402, 0.2694, 0.749], ["O", 0.4122, 0.4848, 0.4733], ["O", 0.8643, 0.6038, 0.6068], ["O", 0.2802, 0.4705, 0.8669], ["Nd", 0.4231, 0.2847, 0.3181], ["Nd", 0.1516, 0.4081, 0.7188], ["O", 0.5653, 0.6448, 0.5942], ["O", 0.1598, 0.2767, 0.6387], ["Nd", 0.7754, 0.5568, 0.8128], ["O", 0.4133, 0.4612, 0.2629], ["O", 0.5979, 0.1894, 0.488], ["H", 0.9021, 0.7749, 0.1864], ["H", 0.9268, 0.3522, 0.2126], ["H", 0.2153, 0.9008, 0.2174], ["H", 0.3332, 0.721, 0.201], ["H", 0.5234, 0.8624, 0.8664], ["H", 0.3639, 0.5321, 0.8838], ["H", 0.3086, 0.8195, 0.8887], ["H", 0.6906, 0.1838, 0.8763]]}, "definitions": "The barrier for holes is the channel's valence edge less the insulator's, and that for electrons is the insulator's conduction edge less the channel's. By our own rule, the glass's valence edge passes over one filled level for every 20 anions, which in oxides usually puts it 0.2 to 0.7 eV under the highest, and with nitrogen can put it further. Its conduction edge passes over up to as many empty levels that are spread over fewer than ten atoms.", "notes_on_the_results": {"caveats": ["Half or more of this design's stacks partly crystallised, so its mean barriers aren't those of a wholly amorphous insulator."]}, "run_times": ["r²SCAN and HSE06 on the channel in our DFT code, 2 runs (3 to 12 atoms): 10 to 58 s each on 16 vCPUs (AMD EPYC).", "melt, quench and vibrations of the glass with PET-MAD, 6 runs (95 atoms): 1,860 to 2,078 s each on 4 vCPUs (AMD EPYC).", "r²SCAN relaxation of the glass in our DFT code, 6 runs (95 atoms): 143 to 691 s each on 16 vCPUs (AMD EPYC, Intel Xeon).", "levels of the glass in our DFT code, once with HSE06 and twice with dielectric-dependent PBE0, 6 runs (95 atoms): 255 to 420 s each on 16 vCPUs (AMD EPYC, Intel Xeon).", "melt and quench of the film with PET-MAD, 16 runs (122 atoms): 848 to 1,740 s each on 4 vCPUs (AMD EPYC, Intel Xeon).", "relaxation of the sheet on the film with PET-MAD and D3, 16 runs (158 atoms): 372 to 625 s each on 4 vCPUs (AMD EPYC).", "r²SCAN+rVV10 relaxation of the stack in our DFT code, 16 runs (158 atoms): 96 to 203 s each on 16 vCPUs (AMD EPYC, Intel Xeon)."]}